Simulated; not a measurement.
{"series": "A free film of a compound in the phase monoclinic (P2₁/c) with (-111) faces, 6 layers of cations thick, at its crystal's own lattice, bare, doped with 1 × (2 Dy for the host's cation and 1 O vacancy) in the cell", "what_changes": "the compound", "about": "These values are gathered from the members' own records, and the series may have further members that aren't given here. A pair of members is compared in the methods that have both. The methods disagree on it if two put it in opposite orders, each by more than any stated margin, and it's otherwise too close to tell if one is within that margin. Signs are counted likewise. A percentage is null where the mean size is within the margin. Agreement between methods doesn't show that they're right.", "quantities": [{"quantity": "the segregation energy from the middle to the top layer, in eV for each atom of the first-named dopant", "methods_and_checks": ["Single points, in VASP unless another code is named, on r²SCAN+rVV10 structures that the learned potential PET-MAD searched, at 0 K with static nuclei. One-shot HSE06 is HSE06's energy and levels on r²SCAN+rVV10's orbitals, without self-consistency. Each member is in the lowest form that was found to keep its phase and its dopants' depth, and their sites in those needn't be alike. r²SCAN+rVV10's segregation energies, against 4 estimated from annealed surfaces (Y in ZrO2 and Al2O3, Ca in MgO and Mg in Al2O3): 143% off on average (our mark is 50%), and 3 are too large in size; 4 of 4 have the right sign. This missed our marks. Their trends across dopants, and the solution energies, are unchecked. A search with twice the effort, from another seed, found a lower form, by over 0.05 eV a cell, in 3 of 35 of the dopants' depths that keep their phase. The largest gain was 1.05 eV a cell, or 70% of their mean solution energy."], "members": [{"member": "HfO2", "note": "Its record lists doubts. With the dopants in the second layer, the O vacancy has ended at or partly at the top face, so the values there include its own segregation.", "r²SCAN+rVV10": -1.205, "r²SCAN": -1.174, "PBEsol": -1.099, "LDA": -1.131, "one-shot HSE06": -1.136}, {"member": "ZrO2", "note": "Its record lists doubts. With the dopants in the second layer, the O vacancy has ended at or partly at the top face, so the values there include its own segregation.", "r²SCAN+rVV10": -0.974, "r²SCAN": -0.96, "PBEsol": -0.921, "LDA": -0.951, "one-shot HSE06": -0.969}, {"member": "Hf0.5Zr0.5O2", "note": "Its record lists doubts. With the dopants in the second layer, the O vacancy has ended at or partly at the top face, so the values there include its own segregation.", "r²SCAN+rVV10": -1.091, "r²SCAN": -1.034, "PBEsol": -0.984, "LDA": -1.052, "one-shot HSE06": -1.002}], "agreement": {"margin": 0.03, "all methods": {"on_each_member's_sign": {"agree": 3, "disagree": 0}, "on_each_pair's_order": {"agree": 3, "disagree": 0}}, "r²SCAN against r²SCAN+rVV10": {"on_each_member's_sign": {"agree": 3, "disagree": 0}, "on_each_pair's_order": {"agree": 3, "disagree": 0}, "mean_difference": 0.034, "mean_absolute_difference_as_percent_of_the_mean_size": 3.1, "mean_absolute_difference_in_changes_between_members_as_percent_of_their_mean_size": 18.6}, "PBEsol against r²SCAN+rVV10": {"on_each_member's_sign": {"agree": 3, "disagree": 0}, "on_each_pair's_order": {"agree": 3, "disagree": 0}, "mean_difference": 0.0887, "mean_absolute_difference_as_percent_of_the_mean_size": 8.1, "mean_absolute_difference_in_changes_between_members_as_percent_of_their_mean_size": 23.4}, "LDA against r²SCAN+rVV10": {"on_each_member's_sign": {"agree": 3, "disagree": 0}, "on_each_pair's_order": {"agree": 3, "disagree": 0}, "mean_difference": 0.0453, "mean_absolute_difference_as_percent_of_the_mean_size": 4.2, "mean_absolute_difference_in_changes_between_members_as_percent_of_their_mean_size": 22.1}, "one-shot HSE06 against r²SCAN+rVV10": {"on_each_member's_sign": {"agree": 3, "disagree": 0}, "on_each_pair's_order": {"agree": 3, "disagree": 0}, "mean_difference": 0.0543, "mean_absolute_difference_as_percent_of_the_mean_size": 5.0, "mean_absolute_difference_in_changes_between_members_as_percent_of_their_mean_size": 36.4}}}, {"quantity": "the segregation energy from the middle to the second layer, in eV for each atom of the first-named dopant", "methods_and_checks": ["Single points, in VASP unless another code is named, on r²SCAN+rVV10 structures that the learned potential PET-MAD searched, at 0 K with static nuclei. One-shot HSE06 is HSE06's energy and levels on r²SCAN+rVV10's orbitals, without self-consistency. Each member is in the lowest form that was found to keep its phase and its dopants' depth, and their sites in those needn't be alike. r²SCAN+rVV10's segregation energies, against 4 estimated from annealed surfaces (Y in ZrO2 and Al2O3, Ca in MgO and Mg in Al2O3): 143% off on average (our mark is 50%), and 3 are too large in size; 4 of 4 have the right sign. This missed our marks. Their trends across dopants, and the solution energies, are unchecked. A search with twice the effort, from another seed, found a lower form, by over 0.05 eV a cell, in 3 of 35 of the dopants' depths that keep their phase. The largest gain was 1.05 eV a cell, or 70% of their mean solution energy."], "members": [{"member": "HfO2", "note": "Its record lists doubts. With the dopants in the second layer, the O vacancy has ended at or partly at the top face, so the values there include its own segregation.", "r²SCAN+rVV10": -0.538, "r²SCAN": -0.488, "PBEsol": -0.488, "LDA": -0.584, "one-shot HSE06": -0.478}, {"member": "ZrO2", "note": "Its record lists doubts. With the dopants in the second layer, the O vacancy has ended at or partly at the top face, so the values there include its own segregation.", "r²SCAN+rVV10": -0.55, "r²SCAN": -0.504, "PBEsol": -0.514, "LDA": -0.613, "one-shot HSE06": -0.508}, {"member": "Hf0.5Zr0.5O2", "note": "Its record lists doubts. With the dopants in the second layer, the O vacancy has ended at or partly at the top face, so the values there include its own segregation.", "r²SCAN+rVV10": -0.551, "r²SCAN": -0.472, "PBEsol": -0.486, "LDA": -0.628, "one-shot HSE06": -0.456}], "agreement": {"margin": 0.03, "all methods": {"on_each_member's_sign": {"agree": 3, "disagree": 0}, "on_each_pair's_order": {"agree": 0, "disagree": 0, "too_close_to_tell": 3}}, "r²SCAN against r²SCAN+rVV10": {"on_each_member's_sign": {"agree": 3, "disagree": 0}, "on_each_pair's_order": {"agree": 0, "disagree": 0, "too_close_to_tell": 3}, "mean_difference": 0.0583, "mean_absolute_difference_as_percent_of_the_mean_size": 10.7, "mean_absolute_difference_in_changes_between_members_as_percent_of_their_mean_size": null}, "PBEsol against r²SCAN+rVV10": {"on_each_member's_sign": {"agree": 3, "disagree": 0}, "on_each_pair's_order": {"agree": 0, "disagree": 0, "too_close_to_tell": 3}, "mean_difference": 0.0503, "mean_absolute_difference_as_percent_of_the_mean_size": 9.2, "mean_absolute_difference_in_changes_between_members_as_percent_of_their_mean_size": null}, "LDA against r²SCAN+rVV10": {"on_each_member's_sign": {"agree": 3, "disagree": 0}, "on_each_pair's_order": {"agree": 0, "disagree": 0, "too_close_to_tell": 3}, "mean_difference": -0.062, "mean_absolute_difference_as_percent_of_the_mean_size": 11.3, "mean_absolute_difference_in_changes_between_members_as_percent_of_their_mean_size": null}, "one-shot HSE06 against r²SCAN+rVV10": {"on_each_member's_sign": {"agree": 3, "disagree": 0}, "on_each_pair's_order": {"agree": 0, "disagree": 0, "too_close_to_tell": 3}, "mean_difference": 0.0657, "mean_absolute_difference_as_percent_of_the_mean_size": 12.0, "mean_absolute_difference_in_changes_between_members_as_percent_of_their_mean_size": null}}}, {"quantity": "the segregation energy from the second to the top layer, in eV for each atom of the first-named dopant", "methods_and_checks": ["Single points, in VASP unless another code is named, on r²SCAN+rVV10 structures that the learned potential PET-MAD searched, at 0 K with static nuclei. One-shot HSE06 is HSE06's energy and levels on r²SCAN+rVV10's orbitals, without self-consistency. Each member is in the lowest form that was found to keep its phase and its dopants' depth, and their sites in those needn't be alike. r²SCAN+rVV10's segregation energies, against 4 estimated from annealed surfaces (Y in ZrO2 and Al2O3, Ca in MgO and Mg in Al2O3): 143% off on average (our mark is 50%), and 3 are too large in size; 4 of 4 have the right sign. This missed our marks. Their trends across dopants, and the solution energies, are unchecked. A search with twice the effort, from another seed, found a lower form, by over 0.05 eV a cell, in 3 of 35 of the dopants' depths that keep their phase. The largest gain was 1.05 eV a cell, or 70% of their mean solution energy."], "members": [{"member": "HfO2", "note": "Its record lists doubts. With the dopants in the second layer, the O vacancy has ended at or partly at the top face, so the values there include its own segregation.", "r²SCAN+rVV10": -0.667, "r²SCAN": -0.686, "PBEsol": -0.611, "LDA": -0.547, "one-shot HSE06": -0.658}, {"member": "ZrO2", "note": "Its record lists doubts. With the dopants in the second layer, the O vacancy has ended at or partly at the top face, so the values there include its own segregation.", "r²SCAN+rVV10": -0.424, "r²SCAN": -0.456, "PBEsol": -0.406, "LDA": -0.337, "one-shot HSE06": -0.461}, {"member": "Hf0.5Zr0.5O2", "note": "Its record lists doubts. With the dopants in the second layer, the O vacancy has ended at or partly at the top face, so the values there include its own segregation.", "r²SCAN+rVV10": -0.54, "r²SCAN": -0.562, "PBEsol": -0.498, "LDA": -0.423, "one-shot HSE06": -0.546}], "agreement": {"margin": 0.03, "all methods": {"on_each_member's_sign": {"agree": 3, "disagree": 0}, "on_each_pair's_order": {"agree": 3, "disagree": 0}}, "r²SCAN against r²SCAN+rVV10": {"on_each_member's_sign": {"agree": 3, "disagree": 0}, "on_each_pair's_order": {"agree": 3, "disagree": 0}, "mean_difference": -0.0243, "mean_absolute_difference_as_percent_of_the_mean_size": 4.5, "mean_absolute_difference_in_changes_between_members_as_percent_of_their_mean_size": 5.3}, "PBEsol against r²SCAN+rVV10": {"on_each_member's_sign": {"agree": 3, "disagree": 0}, "on_each_pair's_order": {"agree": 3, "disagree": 0}, "mean_difference": 0.0387, "mean_absolute_difference_as_percent_of_the_mean_size": 7.1, "mean_absolute_difference_in_changes_between_members_as_percent_of_their_mean_size": 15.6}, "LDA against r²SCAN+rVV10": {"on_each_member's_sign": {"agree": 3, "disagree": 0}, "on_each_pair's_order": {"agree": 3, "disagree": 0}, "mean_difference": 0.108, "mean_absolute_difference_as_percent_of_the_mean_size": 19.9, "mean_absolute_difference_in_changes_between_members_as_percent_of_their_mean_size": 13.6}, "one-shot HSE06 against r²SCAN+rVV10": {"on_each_member's_sign": {"agree": 3, "disagree": 0}, "on_each_pair's_order": {"agree": 3, "disagree": 0}, "mean_difference": -0.0113, "mean_absolute_difference_as_percent_of_the_mean_size": 3.2, "mean_absolute_difference_in_changes_between_members_as_percent_of_their_mean_size": 18.9}}}, {"quantity": "the solution energy in the middle, against the dopants' and the host's own compounds, in eV for each atom of the first-named dopant", "methods_and_checks": ["Single points, in VASP unless another code is named, on r²SCAN+rVV10 structures that the learned potential PET-MAD searched, at 0 K with static nuclei. One-shot HSE06 is HSE06's energy and levels on r²SCAN+rVV10's orbitals, without self-consistency. Each member is in the lowest form that was found to keep its phase and its dopants' depth, and their sites in those needn't be alike. r²SCAN+rVV10's segregation energies, against 4 estimated from annealed surfaces (Y in ZrO2 and Al2O3, Ca in MgO and Mg in Al2O3): 143% off on average (our mark is 50%), and 3 are too large in size; 4 of 4 have the right sign. This missed our marks. Their trends across dopants, and the solution energies, are unchecked. A search with twice the effort, from another seed, found a lower form, by over 0.05 eV a cell, in 3 of 35 of the dopants' depths that keep their phase. The largest gain was 1.05 eV a cell, or 70% of their mean solution energy."], "members": [{"member": "HfO2", "note": "Its record lists doubts. With the dopants in the second layer, the O vacancy has ended at or partly at the top face, so the values there include its own segregation.", "r²SCAN+rVV10": 0.798, "r²SCAN": 0.805, "PBEsol": 0.747, "LDA": 0.708, "one-shot HSE06": 0.77}, {"member": "ZrO2", "note": "Its record lists doubts. With the dopants in the second layer, the O vacancy has ended at or partly at the top face, so the values there include its own segregation.", "r²SCAN+rVV10": 0.68, "r²SCAN": 0.694, "PBEsol": 0.638, "LDA": 0.606, "one-shot HSE06": 0.67}, {"member": "Hf0.5Zr0.5O2", "note": "Its record lists doubts. With the dopants in the second layer, the O vacancy has ended at or partly at the top face, so the values there include its own segregation.", "r²SCAN+rVV10": 0.728, "r²SCAN": 0.709, "PBEsol": 0.656, "LDA": 0.659, "one-shot HSE06": 0.667}], "agreement": {"margin": 0.03, "all methods": {"on_each_member's_sign": {"agree": 3, "disagree": 0}, "on_each_pair's_order": {"agree": 2, "disagree": 0, "too_close_to_tell": 1}}, "r²SCAN against r²SCAN+rVV10": {"on_each_member's_sign": {"agree": 3, "disagree": 0}, "on_each_pair's_order": {"agree": 2, "disagree": 0, "too_close_to_tell": 1}, "mean_difference": 0.000667, "mean_absolute_difference_as_percent_of_the_mean_size": 1.8, "mean_absolute_difference_in_changes_between_members_as_percent_of_their_mean_size": 28.0}, "PBEsol against r²SCAN+rVV10": {"on_each_member's_sign": {"agree": 3, "disagree": 0}, "on_each_pair's_order": {"agree": 2, "disagree": 0, "too_close_to_tell": 1}, "mean_difference": -0.055, "mean_absolute_difference_as_percent_of_the_mean_size": 7.5, "mean_absolute_difference_in_changes_between_members_as_percent_of_their_mean_size": 25.4}, "LDA against r²SCAN+rVV10": {"on_each_member's_sign": {"agree": 3, "disagree": 0}, "on_each_pair's_order": {"agree": 3, "disagree": 0}, "mean_difference": -0.0777, "mean_absolute_difference_as_percent_of_the_mean_size": 10.6, "mean_absolute_difference_in_changes_between_members_as_percent_of_their_mean_size": 17.8}, "one-shot HSE06 against r²SCAN+rVV10": {"on_each_member's_sign": {"agree": 3, "disagree": 0}, "on_each_pair's_order": {"agree": 2, "disagree": 0, "too_close_to_tell": 1}, "mean_difference": -0.033, "mean_absolute_difference_as_percent_of_the_mean_size": 4.5, "mean_absolute_difference_in_changes_between_members_as_percent_of_their_mean_size": 43.2}}}, {"quantity": "the solution energy in the top layer, against the dopants' and the host's own compounds, in eV for each atom of the first-named dopant", "methods_and_checks": ["Single points, in VASP unless another code is named, on r²SCAN+rVV10 structures that the learned potential PET-MAD searched, at 0 K with static nuclei. One-shot HSE06 is HSE06's energy and levels on r²SCAN+rVV10's orbitals, without self-consistency. Each member is in the lowest form that was found to keep its phase and its dopants' depth, and their sites in those needn't be alike. r²SCAN+rVV10's segregation energies, against 4 estimated from annealed surfaces (Y in ZrO2 and Al2O3, Ca in MgO and Mg in Al2O3): 143% off on average (our mark is 50%), and 3 are too large in size; 4 of 4 have the right sign. This missed our marks. Their trends across dopants, and the solution energies, are unchecked. A search with twice the effort, from another seed, found a lower form, by over 0.05 eV a cell, in 3 of 35 of the dopants' depths that keep their phase. The largest gain was 1.05 eV a cell, or 70% of their mean solution energy."], "members": [{"member": "HfO2", "note": "Its record lists doubts. With the dopants in the second layer, the O vacancy has ended at or partly at the top face, so the values there include its own segregation.", "r²SCAN+rVV10": -0.407, "r²SCAN": -0.369, "PBEsol": -0.352, "LDA": -0.423, "one-shot HSE06": -0.367}, {"member": "ZrO2", "note": "Its record lists doubts. With the dopants in the second layer, the O vacancy has ended at or partly at the top face, so the values there include its own segregation.", "r²SCAN+rVV10": -0.294, "r²SCAN": -0.266, "PBEsol": -0.283, "LDA": -0.345, "one-shot HSE06": -0.299}, {"member": "Hf0.5Zr0.5O2", "note": "Its record lists doubts. With the dopants in the second layer, the O vacancy has ended at or partly at the top face, so the values there include its own segregation.", "r²SCAN+rVV10": -0.363, "r²SCAN": -0.325, "PBEsol": -0.328, "LDA": -0.392, "one-shot HSE06": -0.335}], "agreement": {"margin": 0.03, "all methods": {"on_each_member's_sign": {"agree": 3, "disagree": 0}, "on_each_pair's_order": {"agree": 2, "disagree": 0, "too_close_to_tell": 1}}, "r²SCAN against r²SCAN+rVV10": {"on_each_member's_sign": {"agree": 3, "disagree": 0}, "on_each_pair's_order": {"agree": 3, "disagree": 0}, "mean_difference": 0.0347, "mean_absolute_difference_as_percent_of_the_mean_size": 9.8, "mean_absolute_difference_in_changes_between_members_as_percent_of_their_mean_size": 8.8}, "PBEsol against r²SCAN+rVV10": {"on_each_member's_sign": {"agree": 3, "disagree": 0}, "on_each_pair's_order": {"agree": 2, "disagree": 0, "too_close_to_tell": 1}, "mean_difference": 0.0337, "mean_absolute_difference_as_percent_of_the_mean_size": 9.5, "mean_absolute_difference_in_changes_between_members_as_percent_of_their_mean_size": 38.9}, "LDA against r²SCAN+rVV10": {"on_each_member's_sign": {"agree": 3, "disagree": 0}, "on_each_pair's_order": {"agree": 3, "disagree": 0}, "mean_difference": -0.032, "mean_absolute_difference_as_percent_of_the_mean_size": 9.0, "mean_absolute_difference_in_changes_between_members_as_percent_of_their_mean_size": 31.0}, "one-shot HSE06 against r²SCAN+rVV10": {"on_each_member's_sign": {"agree": 3, "disagree": 0}, "on_each_pair's_order": {"agree": 3, "disagree": 0}, "mean_difference": 0.021, "mean_absolute_difference_as_percent_of_the_mean_size": 6.9, "mean_absolute_difference_in_changes_between_members_as_percent_of_their_mean_size": 39.8}}}, {"quantity": "the change in the top's vacuum level over the bottom's, with the dopants in the top layer, in eV", "methods_and_checks": ["Single points, in VASP unless another code is named, on r²SCAN+rVV10 structures that the learned potential PET-MAD searched, at 0 K with static nuclei. One-shot HSE06 is HSE06's energy and levels on r²SCAN+rVV10's orbitals, without self-consistency. Each member is in the lowest form that was found to keep its phase and its dopants' depth, and their sites in those needn't be alike. It hasn't been checked against measurements. A search with twice the effort, from another seed, found a lower form, by over 0.05 eV a cell, in 3 of 35 of the dopants' depths that keep their phase. The largest gain was 1.05 eV a cell, or 70% of their mean solution energy. A doped film often has several nearly tied forms, and which is lowest can change the vacuum's step by 1 eV, or as much as its whole size."], "members": [{"member": "HfO2", "note": "Its record lists doubts. With the dopants in the second layer, the O vacancy has ended at or partly at the top face, so the values there include its own segregation.", "r²SCAN+rVV10": -1.09, "r²SCAN": -1.09, "PBEsol": -1.05, "LDA": -1.05}, {"member": "ZrO2", "note": "Its record lists doubts. With the dopants in the second layer, the O vacancy has ended at or partly at the top face, so the values there include its own segregation.", "r²SCAN+rVV10": -0.98, "r²SCAN": -0.98, "PBEsol": -0.95, "LDA": -0.94}, {"member": "Hf0.5Zr0.5O2", "note": "Its record lists doubts. With the dopants in the second layer, the O vacancy has ended at or partly at the top face, so the values there include its own segregation.", "r²SCAN+rVV10": -1.08, "r²SCAN": -1.08, "PBEsol": -1.04, "LDA": -1.04}], "agreement": {"margin": 0.05, "all methods": {"on_each_member's_sign": {"agree": 3, "disagree": 0}, "on_each_pair's_order": {"agree": 2, "disagree": 0, "too_close_to_tell": 1}}, "r²SCAN against r²SCAN+rVV10": {"on_each_member's_sign": {"agree": 3, "disagree": 0}, "on_each_pair's_order": {"agree": 2, "disagree": 0, "too_close_to_tell": 1}, "mean_difference": 0.0, "mean_absolute_difference_as_percent_of_the_mean_size": 0.0, "mean_absolute_difference_in_changes_between_members_as_percent_of_their_mean_size": 0.0}, "PBEsol against r²SCAN+rVV10": {"on_each_member's_sign": {"agree": 3, "disagree": 0}, "on_each_pair's_order": {"agree": 2, "disagree": 0, "too_close_to_tell": 1}, "mean_difference": 0.0367, "mean_absolute_difference_as_percent_of_the_mean_size": 3.5, "mean_absolute_difference_in_changes_between_members_as_percent_of_their_mean_size": 9.1}, "LDA against r²SCAN+rVV10": {"on_each_member's_sign": {"agree": 3, "disagree": 0}, "on_each_pair's_order": {"agree": 2, "disagree": 0, "too_close_to_tell": 1}, "mean_difference": 0.04, "mean_absolute_difference_as_percent_of_the_mean_size": 3.8, "mean_absolute_difference_in_changes_between_members_as_percent_of_their_mean_size": 0.0}}}]}